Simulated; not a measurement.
{"step": "HI* → H* + I*", "covered_by": "(MeCp)*, 3 in the cell, or 1.9 a nm²", "abbreviations": {"MeCp": "methylcyclopentadienyl, C6H7"}, "face": "Ru(0001)", "about": "Part of a network of reactions for the thermal atomic layer deposition of Ru on itself. The slab was cut from the crystal at rev-vdW-DF2's lattice (a = 2.711, c = 4.276 Å), and is 6.4 Å thick, with its lowest 50% of atoms held. In rev-vdW-DF2's tests of this slab with Cl, CO and an adatom, a finer k-mesh than the energies' moved an energy of adsorption by up to 0.01 eV (0.5%), a wider cell (where the site was the same) by 0.01 eV (0.6%), and more held layers by 0.07 eV (3.3%), where the percentages are of those energies' mean size.", "method": "Plane-wave PAW DFT in our DFT code. rev-vdW-DF2 made the structures and vibrations, from starts that learned potentials proposed, and r²SCAN+rVV10, optB88-vdW and RPBE are single points on those structures. optB88-vdW is close kin to rev-vdW-DF2, so their agreement shows little. RPBE has no dispersion, so it binds large fragments too weakly, to the slab and to each other. A star marks what is adsorbed. Energies are electronic, with no zero-point energy unless they say so. PET-MAD ran with D3 dispersion. The slab is Ru100, with its lowest 50 atoms held, in a cell of 1.59 nm² by 22.5 Å, with a dipole correction. Its k-mesh is 2×2 shifted for structures and 3×3 shifted for energies, which are extrapolated from a Gaussian smearing of 0.2 eV. Each energy had a search for lower electronic states. rev-vdW-DF2's also tested for a magnet, and the other methods have spin only where it found one. In a bond or a structure the slab's atoms are marked (s) and the layer's (l), and z is from the slab's highest atom under the layer alone. Atoms count as bonded within 1.22 times the sum of their covalent radii plus 0.1 Å, and hollows of different stacking aren't told apart. Wavenumbers are with the slab held still, so by the reduced mass the stretch of a bond to one of its atoms is too low, by up to about half where that atom is much the lighter. The layer is held still too, so the stretch of a heavy atom's bond to one of its light atoms can be several times too low. The layer's copies are spectators, and whatever the equation names is added to them. Every structure has that same count, which stay whole on the slab but are arranged anew, and its energy is taken against the layer alone, as its own search arranged it, which needn't be the lowest way. What is added can squeeze the spectators into the rest of a small cell, which can cost more than on a wide face at this coverage. Only a metal atom that is added, bare or in a complex, may bond to spectators, and not if one of its ligands is their like. Any other bond to one counts as another species, and so as another step. Whether such a layer would form, or last at a process's temperature, isn't tested here. Each reactant and product is at its lowest found, in a cell of its own with the whole layer.", "the_layer_alone_in_rev-vdW-DF2": {"copies_by_their_bonds": {"C to 1 Ru (×5)": 2, "C to 1 Ru (×4); C to 2 Ru": 1}}, "search": "The learned potential PET-MAD began 18 scans and 40 guesses with the bonds half made, tried tops in 112 further arrangements of the spectators, and refined the lowest. DFT tried 3 of its lowest paths, and a lower one may exist. Moves between sites, of the spectators too, are taken to be faster than the step.", "known_errors": ["Against 15 barriers of small molecules on Ru, Rh, Ir and NiAl, derived from measurements (three are those of functionals that match molecular beams, one of them RPBE), the mean absolute error was 0.41 eV (46% of the mean size) in rev-vdW-DF2, 0.50 (55%) in r²SCAN+rVV10, 0.35 (39%) in optB88-vdW and 0.16 (18%) in RPBE. On average rev-vdW-DF2 put the 7 from the gas 0.56 eV (77%) too low, the 5 splittings on the surface 0.29 eV (31%) too low and the 3 recombinations 0.28 eV (22%) too high. In rev-vdW-DF2, 29 differences between them of over 0.2 eV (0.87 on average) were 58% off, and 86% had the right sign. So rev-vdW-DF2 missed our pass mark (0.2 eV and 25%, with differences under 50% off and 85% right in sign). RPBE met it. Trends between faces are barely tested. No measured case had a halogen, a precursor or a large ligand, or was on Mo or a silicide.", "That check is of clean faces. Among spectators only two values were checked, water's binding among O on Ru and CO's barrier to burning among O on Rh (with 0.44 of a layer, against the measured 0.5), and the mean absolute error was 0.18 eV (20% of the mean size) in rev-vdW-DF2, 0.33 (37%) in r²SCAN+rVV10, 0.18 (21%) in optB88-vdW and 0.27 (30%) in RPBE. These are too few for a pass.", "A lower arrangement may exist. A fragment that is no step's reactant has seldom had such a start.", "Of 161 random states and tops on covered faces, a search twice as long from another seed found one lower by over 0.1 eV for 29 (18%), by 1.12 eV at most, and only a higher one for 25. It found one for 1 of the 2 that had none.", "In 14 random cases with no spin in the narrower cells, VASP's r²SCAN+rVV10 gave the saddles' heights over their two ends within 0.008 eV of this program's on average (1.0% of their mean size), and 0.04 eV at worst."], "outcome": "The top is a saddle that was converged on DFT's forces, with a negative curvature along its mode. DFT relaxations from its two sides gave the structures before and after it. Those could stop at 0.05 eV/Å, so either may be a shelf and no true minimum.", "top_above_the_reactants_eV": {"covered": {"rev-vdW-DF2": 0.2, "r²SCAN+rVV10": 0.23, "optB88-vdW": 0.21, "RPBE": 0.23, "range": "0.03 eV, 14% of their mean size (0.03 eV without RPBE)"}}, "top_above_the_free_molecule_eV": {"covered": {"rev-vdW-DF2": -0.59, "r²SCAN+rVV10": -0.68, "optB88-vdW": -0.55, "RPBE": 0.18, "range": "0.86 eV, 172% of their mean size (0.13 eV without RPBE)", "signs": "differ, but only by RPBE's"}}, "top_above_the_products_eV": {"covered": {"rev-vdW-DF2": 2.62, "r²SCAN+rVV10": 2.88, "optB88-vdW": 2.56, "RPBE": 2.47, "range": "0.41 eV, 16% of their mean size (0.32 eV without RPBE)"}}, "reaction_energy_eV": {"covered": {"rev-vdW-DF2": -2.42, "r²SCAN+rVV10": -2.66, "optB88-vdW": -2.34, "RPBE": -2.24, "range": "0.42 eV, 17% of their mean size (0.32 eV without RPBE)", "signs": "agree"}, "clean": {"rev-vdW-DF2": -2.42, "r²SCAN+rVV10": -2.64, "optB88-vdW": -2.32, "RPBE": -2.24}}, "rates": {"about": "By transition-state theory, at kT/h over the highest in free energy of the top and the two sides, with no tunnelling, diffusion or count of equivalent paths. Where two fragments meet, a constant is per site, and is to be multiplied by both coverages. The adsorbate's atoms vibrate harmonically on a rigid slab, with imaginary modes and those under 50 cm⁻¹ raised to that, which understates the entropy of what is loosely bound. They leave out the layer's own vibrations and the entropy of its arrangements.", "°C": [200, 300, 400], "forward": {"rev-vdW-DF2_zero_point_change_to_the_top_eV": -0.02, "rev-vdW-DF2_prefactor_over_the_top_at_300_°C_per_s": "4.3e+12", "log10_rate_constant_per_s": {"rev-vdW-DF2": [10.7, 11.1, 11.3], "r²SCAN+rVV10": [10.4, 10.8, 11.1], "optB88-vdW": [10.6, 11.0, 11.2], "RPBE": [10.4, 10.8, 11.1], "range": [0.3, 0.3, 0.2], "range_without_RPBE": [0.3, 0.3, 0.2]}}, "backward": {"rev-vdW-DF2_zero_point_change_to_the_top_eV": -0.07, "rev-vdW-DF2_prefactor_over_the_top_at_300_°C_per_s": "1.4e+13", "log10_rate_constant_per_s": {"rev-vdW-DF2": [-14.1, -9.3, -5.9], "r²SCAN+rVV10": [-16.9, -11.6, -7.9], "optB88-vdW": [-13.4, -8.7, -5.4], "RPBE": [-12.5, -7.9, -4.7], "range": [4.4, 3.7, 3.2], "range_without_RPBE": [3.5, 2.9, 2.5]}}, "from_the_gas": {"about": "Of an ideal gas that is trapped at every collision, and then either leaves or takes this step, on 15 sites a nm². It assumes a free way to where the path begins, which may be a ready hole in the layer, so the real chance may be orders of magnitude lower.", "collisions_per_site_and_s_at_10_Pa": [7100.0, 6500.0, 6000.0], "log10_chance_per_collision_if_the_way_in_is_free": {"rev-vdW-DF2": [0.0, 0.0, 0.0], "r²SCAN+rVV10": [0.0, 0.0, 0.0], "optB88-vdW": [0.0, 0.0, 0.0], "RPBE": [-4.2, -3.8, -3.5], "range": [4.2, 3.8, 3.5], "range_without_RPBE": [0.0, 0.0, 0.0]}}}, "in_rev-vdW-DF2": {"apart": {"HI*": "I to 3 Ru", "H*": "H to 3 Ru", "I*": "I to 3 Ru"}, "along_the_path": {"before": {"eV_against_the_top_on_the_structures_mesh": -0.05, "parting_I1–H2_Å": 1.77, "bonded": "I to 3 Ru"}, "top": {"eV_against_the_top_on_the_structures_mesh": 0.0, "parting_I1–H2_Å": 1.81, "bonded": "I to 3 Ru"}, "after": {"eV_against_the_top_on_the_structures_mesh": -2.39, "parting_I1–H2_Å": 4.3, "bonded": "I to 3 Ru; H to 3 Ru"}}, "at_the_top": {"bonds_to_the_slab_Å": {"I1–Ru(s)": [2.66, 2.71, 3.15]}, "own_bonds_Å": {"I1–H2": 1.81}, "bader_charge_e": -0.05, "bader_charges_e": {"I1": 0.1, "H2": -0.15}, "work_function_eV": {"the_layer_alone": 3.84, "with_it": 3.72}, "wavenumbers_cm-1": "461i 38 71 119 406 1118", "to_the_nearest_spectators_Å": ["I1–H(l) 3.17", "I1–H(l) 3.31", "I1–H(l) 4.18"], "structure_Å": "I1 0.00 0.00 2.19; H2 1.61 0.73 2.58; Ru(s) -1.89 -1.03 -0.10; Ru(s) 0.83 -1.02 -0.12; Ru(s) -0.55 1.34 -0.10; H(l) 0.66 3.08 2.56; H(l) 2.80 -1.68 2.74; H(l) -4.04 1.06 2.29"}}, "notes": ["Some of the clean face's values are from a cell of another width.", "The clean face's top is no saddle."], "doubts": ["The barrier to getting through the layer from the gas has no estimate here, and may be what limits this step.", "Some of these results are doubtful; see the notes after them."], "notes_on_the_results": {"doubts": ["In rev-vdW-DF2 2 of 3 starts of HI* on the clean face didn't stay as they were. The lowest of those became H* + I*, 2.30 eV below the given state, which may be short-lived."]}, "run_times": ["a search for a fragment's layers with the learned potential PET-MAD (217 atoms): 6,153 s on 16 vCPUs (AMD EPYC).", "anneals by molecular dynamics, and relaxations with a learned potential, and not DFT (139 atoms): 61 s on one shared H100.", "relaxations with a learned potential, and not DFT (139 atoms): 2 s on one shared H100.", "rev-vdW-DF2 relaxation of a slab in our DFT code, 4 runs (139 atoms): 289 to 749 s each on 16 vCPUs (AMD EPYC).", "rev-vdW-DF2 single point on a slab in our DFT code, with a search for lower electronic states, 4 runs (139 to 141 atoms): 71 to 1,580 s each on 16 vCPUs (AMD EPYC, Intel Xeon).", "a search for a fragment's poses with the learned potential PET-MAD (102 atoms): 327 s on 16 vCPUs (Intel Xeon).", "a search for a step's saddles with the learned potential PET-MAD, 2 runs (102 to 141 atoms): 1,459 to 3,452 s each on 16 vCPUs (AMD EPYC, Intel Xeon).", "a search for a fragment's poses among spectators with the learned potential PET-MAD (141 atoms): 798 s on 16 vCPUs (Intel Xeon).", "rev-vdW-DF2 search for a saddle and its ends in our DFT code, with the learned potential PET-MAD choosing the steps (141 atoms): 1,918 s on 16 vCPUs (Intel Xeon).", "r²SCAN+rVV10 single point on a slab in our DFT code, with a search for lower electronic states, 2 runs (139 to 141 atoms): 377 to 1,208 s each on 16 vCPUs (AMD EPYC, Intel Xeon).", "optB88-vdW single point on a slab in our DFT code, with a search for lower electronic states, 2 runs (139 to 141 atoms): 129 to 137 s each on 16 vCPUs (AMD EPYC, Intel Xeon).", "RPBE single point on a slab in our DFT code, with a search for lower electronic states, 2 runs (139 to 141 atoms): 64 to 123 s each on 16 vCPUs (AMD EPYC, Intel Xeon).", "rev-vdW-DF2 force constants of an adsorbate by finite differences in our DFT code (141 atoms): 972 s on 16 vCPUs (Intel Xeon)."]}